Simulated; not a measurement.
{"formula": "KNa2Mg2H7", "space_group": "I4/mmm", "property": "relaxed structure and formation energy", "method": {"name": "r²SCAN+rVV10", "program": "dft", "known_error": "On layered crystals in our tests, it missed measured formation enthalpies by 0.08 eV per atom and volumes by 1.9% on average. Its competing phases and elements may have used any of our builds. Put on one zero, their energies agreed within 0.13 meV per atom in nine of ten, but about one magnetic run in fifty ended in another state."}, "notes": ["A learned potential took the relaxation's first steps, and DFT finished it. No distortion of lower symmetry was looked for, except any that an order of spins or orbitals brings, so the crystal may be unstable against one.", "The hull is built from a list of measured and predicted phases of these elements, in the same method. Most of those were relaxed by a learned potential and then loosely by DFT, which in a few left the potential's cell as it was.", "The formation energy leaves out zero-point energy, which matters with so much hydrogen.", "A label such as H1 counts that element's sites, in the structure's order.", "The formation energy is relative to bcc K, bcc Na, hcp Mg and H₂ molecules.", "Our list of phases has no other structure of this formula, so none was compared.", "The gap in r²SCAN+rVV10 is typically 20 to 30% too narrow, by our tests."], "structure": {"cell": {"a": 3.87, "c": 19.88}, "sites": [["K", "2a", 0, 0, 0], ["Na", "4e", 0, 0, 0.1885], ["Mg", "4e", 0, 0, 0.3973], ["H", "2b", 0, 0, 0.5], ["H", "4e", 0, 0, 0.2998], ["H", "8g", 0, 0.5, 0.1018]], "relaxed_in": "r²SCAN+rVV10", "before_relaxation": {"source": "a calculated one, made by putting other elements into a structure from the Materials Project or the Crystallography Open Database and relaxing it with the learned potential PET-OMat", "space_group": "I4/mmm", "cell": {"a": 3.904, "c": 20.146}, "sites": [["K", "2a", 0, 0, 0], ["Na", "4e", 0, 0, 0.1888], ["Mg", "4e", 0, 0, 0.3972], ["H", "2b", 0, 0, 0.5], ["H", "4e", 0, 0, 0.3], ["H", "8g", 0, 0.5, 0.1017]]}}, "values": {"formation_energy_eV_per_atom": -0.324, "energy_above_hull_meV_per_atom": 14, "cohesive_energy_eV_per_atom": 2.26, "band_gap_eV": 3.92, "gap_is_direct": false, "least_direct_gap_eV": 4.37, "density_g_per_cm3": 1.57, "volume_Å3_per_atom": 12.41, "magnetic_order": "none", "dimensions_of_bonding": 2, "is_polar": false, "nearest_neighbours_Å": {"Mg–H": 1.94, "Na–H": 2.21, "K–H": 2.74}, "neighbours": {"K": "12 H (4 at 2.74 and 8 at 2.80 Å) [KH₁₂ cuboctahedron]", "Na": "9 H (1 at 2.21, 4 at 2.59 and 4 at 2.75 Å)", "Mg": "6 H (5 at 1.94 and 1 at 2.04 Å) [MgH₆ octahedron]", "H1": "2 Mg at 2.04 Å (180° apart) and 4 K at 2.74 Å", "H2": "1 Mg at 1.94 Å and 5 Na (1 at 2.21 and 4 at 2.75 Å)", "H3": "2 Mg at 1.94 Å (179° apart), 2 Na at 2.59 Å and 2 K at 2.80 Å"}, "shortest_distances_of_other_pairs_Å": {"Na–Mg": 3.22, "K–Mg": 3.41, "Na–Na": 3.67, "K–Na": 3.75, "K–K": 3.87, "Mg–Mg": 3.87}, "lowest_mixture_of_other_formulas": [{"formula": "KMgH3", "space_group": "Pm-3m", "share_of_atoms": 0.417, "formation_energy_eV_per_atom": -0.381, "structure_is_from": "the Materials Project"}, {"formula": "NaMgH3", "space_group": "Pnma", "share_of_atoms": 0.417, "formation_energy_eV_per_atom": -0.312, "structure_is_from": "the Materials Project"}, {"formula": "NaH", "space_group": "Fm-3m", "share_of_atoms": 0.167, "formation_energy_eV_per_atom": -0.3, "structure_is_from": "the Materials Project"}], "energy_above_that_mixture_meV_per_atom": 14}, "notes_on_the_results": {"notes": ["Through its 9 H, Na shares faces with 4 Na and 4 Mg, edges with 4 Na, and corners with 4 Na and 1 Mg. Through its 6 H, Mg shares faces with 4 Na, and corners with 1 Na and 5 Mg (Mg–H–Mg 179 to 180°). That count leaves out K.", "The strongest bonds, judged by their lengths, form layers, and the shortest contact between those is Na–H at 2.59 Å. Between atoms other than H it is Na–Mg at 3.22 Å.", "No moments survive from a start with parallel spins.", "The band gap is indirect, from a point near k = (0.32, 0, 1) to a point near k = (0.37, 0.37, 1). The least direct gap lies at a point near k = (0.43, 0, 0.95). Here k is in the reciprocal axes of the conventional cell."]}, "run_times": {"relaxation_and_ground_state": ["The learned potential PET-MAD, first guess at the structure, which DFT may not use (12 atoms): 9 s on 4 vCPUs (AMD EPYC).", "r²SCAN+rVV10 single point, 2 runs (12 atoms): 4 s (72 k-points, spin-polarised) and 12 s (256 k-points) on 4 vCPUs (Intel Xeon).", "r²SCAN+rVV10 relaxation (12 atoms, 72 k-points, 6 steps): 8 s on 4 vCPUs (Intel Xeon 6975P-C).", "r²SCAN+rVV10 single point with band energies, 3 runs (12 atoms, 72 k-points): from 7 s (bands at 60 k-points) to 8 s (bands at 10 k-points) on 4 vCPUs (Intel Xeon), summing to 23 s.", "Together these used 3.7 vCPU-minutes."]}}